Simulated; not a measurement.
{"material": "amorphous SiO₂/largely crystalline HfO₂ with an oxide layer of 50% C and 50% Sr", "family": "dipole layers between amorphous silica and largely crystalline hafnia", "design": {"dopant": "C", "codopant": "Sr", "share": 50}, "added_cations_1e14_per_cm2": {"C": 3.63, "Sr": 3.63}, "method": "Learned potentials made this structure. NEP89 quenched the two films, and PET-MAD relaxed them, and then, with every mass set to 25 u, melted the middle of the stack at 5000 K, held it at 3200 K for 4.5 ps, cooled it to 1400 K in 9 ps and then to 100 K, and relaxed it. r²SCAN at 500 eV (PAW, Γ point, dipole correction) then relaxed it for up to 12 steps, towards 0.12 eV/Å. Atoms tagged 0 stayed where the potentials put them, and those tagged 2 moved as one body. The undoped stacks' and crystalline oxides' values were calculated beforehand in the DFT code, with the same PAW files. A threshold shift is the vacuum step of a blank, which is the same stack with a layer of HfO₂, less this stack's. In trials with C alone, no chain of bonds joined the silica to the hafnia in 12 of 16 cells. The shift of such a cell is that of two separate faces with the oxide between them, and not of a bonded gate stack. About half of the carbon was free CO₂.", "check_against_measurements": "This method missed its check: for six elements, differences between mean shifts were 0.32 V off, where 0.25 was allowed and predicting no change gives 0.44. That supports a large change's direction, and not its size. The other quantities are unchecked. No measured shift was compared for C. Measured with Sr alone, in other stacks: the most negative of five caps of unknown dose (Kirsch et al., Applied Physics Letters, 2008), whose shifts were 0.25 to 0.6 V in size (Sivasubramani et al., VLSI Symposium 2007).", "limits": "There is no silicon channel, gate metal or fixed charge, and the layer was put at the interface by hand. The potentials have no explicit long-range electrostatics. PET-MAD's energies favour large dipoles more than r²SCAN's do, so it probably exaggerates differences between layers. The slab's free faces can set its gap. The melt's height is fixed by an assumed volume for each oxide, which the added thickness mostly repeats.", "note": "This is one small glass. Its step scatters from glass to glass by 0.6 to 1.2 V, depending on the layer, so only the mean of many is a prediction. A state's shares are as the DFT code divides it among the atoms, and another division would give other shares.", "zero_of_the_shifts": "The blank only adds HfO₂ to HfO₂, which should shift nothing, yet its vacuum step lies 0.26 ± 0.05 V from that of the stack with no layer, for an unknown cause. So the zero of these shifts is unsure by about that much, and those from the blank were mostly more negative than the measured ones.", "threshold_shift_of_all_cells_V": {"mean": -0.908, "standard_error": 0.102, "cells": 125, "mean_from_the_stack_with_no_layer": -0.639}, "r2SCAN": {"vacuum_step_hafnia_less_silica_eV": -0.059, "slab_gap_eV": 4.036, "highest_filled_state_shares": {"O": 0.95, "Si": 0.0, "Hf": 0.05, "C": 0.0, "Sr": 0.0}, "lowest_empty_state_shares": {"O": 0.67, "Si": 0.3, "Hf": 0.0, "C": 0.01, "Sr": 0.01}, "threshold_shift_V": -1.585, "largest_force_left_eV_per_angstrom": 0.552, "dopants": {"C": {"effective_coordination_number": 2.91, "oxygen_bond_angstrom": 1.287, "share_of_its_oxygens_on_Si": 0.0, "share_of_its_oxygens_on_Hf": 0.42}, "Sr": {"effective_coordination_number": 6.19, "oxygen_bond_angstrom": 2.606, "share_of_its_oxygens_on_Si": 0.11, "share_of_its_oxygens_on_Hf": 0.58}}, "Si_O_Si_bridges": 48, "oxygens_on_one_Si": 0, "O_O_bonds": 0}, "structure_from_the_learned_potentials": {"cell_angstrom": [10.5, 10.5, 30.0], "elements": "O O O O O O Si Si Si O O O Si O Si Si Si Si O O O O O Si O O O Si O O Si O O O Si O O O Si O O Si O O O O O Si Si O Si O O O O O Si O O Si O Si O Si Si Si O O Si O O O O Hf Hf O Hf Hf O O Hf O O O Hf O O O O O O O Hf O Hf O O O O O Hf Hf O O O Hf Hf Hf O Hf O Hf O O O Hf O Hf O O O O O Hf O O O O O Hf O O Hf O Hf O O O Hf O O Hf Hf O O O C Sr C C O O O O O C O Sr O Sr O O Sr O", "tags": "11001100000011010001100001110101101101101100000100001011100001010101011112222112122221212122212121222122211211112112121221211112221211111111221211111111111111111111", "positions_angstrom": [[0.798, 5.337, 12.346], [2.95, 5.483, 10.72], [2.245, 6.961, 6.08], [9.739, 0.756, 5.294], [1.134, 1.104, 11.318], [7.379, 10.175, 10.053], [4.377, 3.445, 6.862], [8.325, 4.834, 6.642], [2.793, 5.748, 7.008], [3.972, 4.904, 6.229], [1.731, 2.239, 8.932], [9.006, 8.667, 5.621], [5.03, 0.136, 12.177], [4.094, 9.418, 12.772], [6.05, 4.673, 8.87], [7.874, 0.285, 11.492], [5.438, 9.182, 6.698], [8.047, 7.608, 6.418], [8.058, 1.578, 7.064], [3.154, 2.741, 11.024], [3.635, 7.939, 10.616], [2.16, 9.079, 7.831], [0.265, 2.458, 6.87], [9.608, 6.411, 8.653], [4.755, 3.789, 8.422], [7.111, 3.938, 9.845], [2.824, 6.958, 12.888], [0.474, 10.135, 11.364], [3.973, 8.956, 6.022], [8.648, 4.292, 11.933], [6.451, 1.424, 6.942], [7.84, 1.907, 11.441], [3.337, 4.264, 12.996], [10.213, 9.863, 7.501], [10.115, 4.773, 11.311], [0.427, 3.512, 10.694], [1.187, 9.284, 5.423], [5.426, 5.972, 9.678], [4.212, 3.06, 12.23], [9.506, 5.06, 7.754], [9.7, 5.918, 10.211], [2.451, 5.481, 12.276], [5.422, 9.258, 8.341], [1.712, 4.614, 7.48], [3.032, 2.526, 6.748], [6.487, 8.022, 6.292], [5.645, 2.652, 6.23], [3.87, 6.502, 9.834], [9.346, 2.083, 6.204], [3.34, 6.514, 8.321], [2.411, 8.58, 6.295], [6.914, 4.845, 7.489], [6.622, 10.387, 12.509], [8.411, 7.38, 8.027], [0.398, 9.525, 9.896], [9.39, 10.249, 11.894], [1.63, 2.426, 10.519], [0.404, 7.352, 8.424], [8.251, 6.157, 5.705], [1.647, 2.975, 7.502], [6.047, 0.08, 6.138], [2.996, 8.375, 12.081], [5.942, 1.275, 8.475], [7.328, 3.445, 11.366], [10.173, 9.781, 5.88], [5.91, 10.424, 9.358], [8.738, 3.546, 5.72], [4.854, 0.172, 10.57], [0.667, 8.96, 8.444], [5.776, 3.57, 11.983], [1.532, 9.122, 12.111], [4.494, 1.535, 12.875], [0.655, 1.99, 15.456], [2.066, 4.437, 23.174], [9.063, 4.431, 23.18], [0.314, 0.295, 22.882], [0.32, 7.02, 24.276], [7.342, 7.984, 20.503], [5.433, 9.428, 21.019], [7.318, 5.546, 22.895], [5.534, 5.501, 19.408], [7.318, 0.297, 22.889], [5.569, 5.877, 24.706], [0.299, 3.017, 22.691], [3.816, 1.767, 24.275], [9.138, 7.006, 20.369], [2.064, 0.627, 24.692], [0.669, 4.186, 18.887], [5.563, 3.065, 24.66], [2.087, 9.448, 20.938], [2.075, 8.32, 24.638], [3.834, 8.269, 22.687], [0.311, 1.769, 24.274], [2.056, 4.139, 21.095], [3.824, 7.022, 24.275], [8.848, 1.73, 20.393], [9.07, 8.318, 24.652], [2.077, 6.852, 21.015], [2.07, 5.88, 24.698], [2.058, 3.067, 24.641], [5.57, 9.682, 23.171], [0.342, 8.015, 20.551], [9.066, 0.622, 24.7], [3.819, 0.297, 22.88], [5.574, 8.319, 24.65], [5.422, 0.062, 19.297], [2.001, 0.209, 19.24], [5.569, 4.431, 23.183], [2.14, 9.957, 17.259], [0.29, 2.874, 20.434], [2.031, 1.714, 20.725], [3.834, 2.718, 20.517], [5.561, 0.622, 24.698], [9.15, 9.455, 21.062], [9.114, 4.143, 21.022], [7.314, 1.768, 24.282], [7.301, 9.621, 19.278], [9.065, 9.681, 23.173], [7.263, 10.454, 15.53], [9.073, 5.875, 24.704], [3.824, 3.018, 22.694], [7.039, 4.16, 18.936], [3.822, 5.544, 22.89], [2.53, 7.989, 17.487], [6.896, 6.86, 18.854], [5.534, 4.195, 21.06], [3.759, 1.284, 18.975], [9.057, 3.065, 24.658], [7.312, 3.015, 22.697], [2.068, 9.686, 23.167], [1.123, 6.978, 18.671], [0.316, 5.543, 22.889], [3.828, 8.006, 20.652], [9.374, 7.681, 16.569], [9.141, 0.09, 19.329], [0.329, 1.379, 18.906], [0.006, 5.798, 16.215], [5.538, 6.86, 20.936], [2.171, 5.43, 19.559], [3.778, 6.693, 18.969], [0.314, 8.268, 22.69], [7.322, 7.022, 24.282], [7.363, 3.105, 20.586], [7.324, 8.266, 22.692], [1.009, 7.807, 15.998], [8.39, 0.505, 17.37], [10.435, 7.073, 16.252], [4.194, 10.486, 15.516], [7.263, 0.289, 16.714], [1.796, 1.486, 15.121], [3.783, 4.16, 19.083], [0.231, 9.37, 19.026], [3.815, 9.201, 18.965], [6.116, 0.49, 17.352], [2.887, 2.111, 15.44], [4.152, 6.695, 15.862], [4.09, 8.041, 16.1], [1.694, 4.028, 16.426], [5.78, 1.698, 20.42], [8.988, 5.689, 18.329], [5.036, 6.154, 15.256], [3.103, 6.108, 16.438], [10.384, 10.07, 15.959], [1.855, 0.344, 14.549]]}, "structure_after_r2SCAN": {"cell_angstrom": [10.5, 10.5, 30.0], "elements": "O O O O O O Si Si Si O O O Si O Si Si Si Si O O O O O Si O O O Si O O Si O O O Si O O O Si O O Si O O O O O Si Si O Si O O O O O Si O O Si O Si O Si Si Si O O Si O O O O Hf Hf O Hf Hf O O Hf O O O Hf O O O O O O O Hf O Hf O O O O O Hf Hf O O O Hf Hf Hf O Hf O Hf O O O Hf O Hf O O O O O Hf O O O O O Hf O O Hf O Hf O O O Hf O O Hf Hf O O O C Sr C C O O O O O C O Sr O Sr O O Sr O", "tags": "11001100000011010001100001110101101101101100000100001011100001010101011112222112122221212122212121222122211211112112121221211112221211111111221211111111111111111111", "positions_angstrom": [[0.804, 5.292, 12.342], [2.94, 5.471, 10.701], [2.245, 6.961, 6.08], [9.739, 0.756, 5.294], [1.124, 1.093, 11.304], [7.363, 10.144, 10.015], [4.377, 3.445, 6.862], [8.325, 4.834, 6.642], [2.793, 5.748, 7.008], [3.972, 4.904, 6.229], [1.731, 2.239, 8.932], [9.006, 8.667, 5.621], [5.042, 0.131, 12.248], [4.047, 9.412, 12.752], [6.05, 4.673, 8.87], [7.865, 0.267, 11.437], [5.438, 9.182, 6.698], [8.047, 7.608, 6.418], [8.058, 1.578, 7.064], [3.139, 2.736, 11.004], [3.66, 7.927, 10.585], [2.16, 9.079, 7.831], [0.265, 2.458, 6.87], [9.608, 6.411, 8.653], [4.755, 3.789, 8.422], [7.113, 3.933, 9.83], [2.819, 6.945, 12.841], [0.46, 10.127, 11.393], [3.973, 8.956, 6.022], [8.645, 4.271, 11.922], [6.451, 1.424, 6.942], [7.846, 1.886, 11.364], [3.379, 4.266, 12.961], [10.213, 9.863, 7.501], [10.112, 4.753, 11.303], [0.411, 3.495, 10.672], [1.187, 9.284, 5.423], [5.429, 5.964, 9.68], [4.205, 3.042, 12.204], [9.506, 5.06, 7.754], [9.699, 5.907, 10.206], [2.458, 5.457, 12.268], [5.422, 9.258, 8.341], [1.712, 4.614, 7.48], [3.032, 2.526, 6.748], [6.487, 8.022, 6.292], [5.645, 2.652, 6.23], [3.872, 6.482, 9.829], [9.346, 2.083, 6.204], [3.34, 6.514, 8.321], [2.411, 8.58, 6.295], [6.914, 4.845, 7.489], [6.654, 10.396, 12.512], [8.411, 7.38, 8.027], [0.425, 9.523, 9.901], [9.35, 10.202, 11.821], [1.618, 2.411, 10.516], [0.404, 7.352, 8.424], [8.251, 6.157, 5.705], [1.647, 2.975, 7.502], [6.047, 0.08, 6.138], [2.998, 8.349, 12.031], [5.942, 1.275, 8.475], [7.333, 3.42, 11.343], [10.173, 9.781, 5.88], [5.888, 10.426, 9.367], [8.738, 3.546, 5.72], [4.886, 0.177, 10.62], [0.667, 8.96, 8.444], [5.782, 3.516, 11.959], [1.548, 9.104, 12.092], [4.423, 1.53, 12.877], [-0.82, 2.006, 14.829], [0.361, 4.684, 22.688], [7.358, 4.678, 22.694], [-1.391, 0.543, 22.397], [-1.386, 7.268, 23.79], [5.649, 8.226, 20.013], [3.73, 9.682, 20.542], [5.612, 5.793, 22.41], [3.856, 5.752, 18.874], [5.612, 0.544, 22.404], [3.863, 6.124, 24.221], [-1.407, 3.265, 22.206], [2.11, 2.015, 23.79], [7.453, 7.253, 19.865], [0.359, 0.875, 24.207], [-1.032, 4.425, 18.405], [3.858, 3.312, 24.174], [0.38, 9.695, 20.444], [0.369, 8.568, 24.153], [2.128, 8.517, 22.201], [-1.395, 2.016, 23.789], [0.356, 4.388, 20.606], [2.119, 7.27, 23.789], [7.135, 1.986, 19.873], [7.365, 8.565, 24.167], [0.372, 7.096, 20.527], [0.365, 6.128, 24.213], [0.353, 3.314, 24.156], [3.864, 9.93, 22.685], [-1.357, 8.268, 20.067], [7.361, 0.87, 24.214], [2.114, 0.544, 22.395], [3.869, 8.566, 24.164], [3.721, 0.317, 18.845], [0.294, 0.454, 18.763], [3.864, 4.679, 22.697], [0.44, 10.131, 16.767], [-1.422, 3.124, 19.949], [0.324, 1.959, 20.234], [2.128, 2.974, 20.032], [3.856, 0.87, 24.212], [7.446, 9.707, 20.568], [7.412, 4.389, 20.535], [5.608, 2.016, 23.796], [5.593, 9.876, 18.796], [7.36, 9.929, 22.687], [5.475, 10.531, 15.091], [7.367, 6.122, 24.218], [2.118, 3.265, 22.208], [5.354, 4.405, 18.443], [2.116, 5.792, 22.405], [0.858, 8.19, 17.018], [5.229, 7.118, 18.366], [3.826, 4.457, 20.554], [2.053, 1.531, 18.494], [7.352, 3.313, 24.172], [5.606, 3.263, 22.211], [0.362, 9.934, 22.681], [-0.567, 7.248, 18.186], [-1.39, 5.79, 22.404], [2.133, 8.245, 20.178], [7.77, 7.727, 15.912], [7.434, 0.336, 18.837], [-1.367, 1.635, 18.408], [-1.5, 5.878, 15.71], [3.848, 7.106, 20.426], [0.467, 5.67, 19.076], [2.078, 6.937, 18.506], [-1.392, 8.515, 22.204], [5.616, 7.27, 23.796], [5.658, 3.362, 20.104], [5.618, 8.514, 22.206], [-0.572, 7.926, 15.456], [6.726, 0.673, 16.82], [8.875, 7.146, 15.684], [2.778, 10.539, 15.032], [5.568, 0.466, 16.252], [0.339, 1.518, 14.532], [2.06, 4.389, 18.579], [-1.486, 9.629, 18.532], [2.13, 9.443, 18.486], [4.461, 0.768, 16.907], [1.412, 2.181, 14.829], [2.612, 6.702, 15.791], [2.527, 8.07, 15.749], [0.116, 4.017, 16.054], [4.074, 1.953, 19.94], [7.299, 5.916, 17.786], [3.636, 6.063, 15.617], [1.436, 6.187, 16.098], [8.778, 10.155, 15.429], [0.441, 0.342, 14.015]]}, "run_times": ["melt and quench of 2 cells with the learned potential PET-MAD, 64 runs (164 atoms): 3,120 to 6,365 s each on 4 vCPUs (AMD EPYC, Intel Xeon).", "r²SCAN relaxation, 126 runs (164 atoms): 110 to 1,113 s each on 16 vCPUs (AMD EPYC, Intel Xeon).", "HSE06 single point, 4 runs (164 atoms): 417 to 576 s each on 16 vCPUs (AMD EPYC)."]}